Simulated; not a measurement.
{"title": "Diffusion of Zn through orthorhombic MoN, by Mo vacancies", "series": ["Guests in orthorhombic MoN, on the Mo site", "Zn in conducting nitrides, on a metal's site"], "method": "Plane-wave PAW DFT in our DFT code, in a neutral periodic cell of the ideal crystal, of fixed size, at 0 K, with no zero-point energy or spin–orbit coupling. The learned potential PET-OMat-S 1.0 proposed starting structures, and gives none of the values. r²SCAN relaxed them with quicker settings: a 2×2×2 k-mesh, a smearing of 0.2 eV, coarser grids, larger cores for a host's late metals, and plane waves that fade out around 390 eV. r²SCAN's energies are single points at those structures, on a 7×7×6 mesh (interpolated from a coarser one) with that cutoff at 510 eV and a search for lower electronic and magnetic states, and are extrapolated from a smearing of 0.1 eV to none. PBEsol, RPBE and optB86b-vdW gave single points on the coarse mesh, with spin only where r²SCAN has moments and with those structures stretched to each one's own lattice, and take r²SCAN's correction for the mesh.", "search": "The potential found 22 forms and tried 121 paths between them. r²SCAN then made 28 relaxations, screened the saddles that could matter by single points, and made 29 climbing-image elastic bands, from bent starts. No saddle's vibrations were calculated. The search allows one vacancy, within 4.8 Å of the guest, and at most one host atom on a wrong site, so it leaves out clusters of vacancies. This is diffusion through the perfect lattice, while in a real film grain boundaries are often much faster.", "definitions": "The migration barrier is the highest saddle of the lowest path found on which the guest can travel without end, over the defect's lowest form. The pair has to travel as a whole, so the vacancy must also get round the guest, or leave it and come back. A binding energy is positive where the two attract. The activation energies are the highest saddle over the lone guest on its site, with and without the cost of making the vacancy, and hold at low temperature while few guests are paired. But where a vacancy costs less than the binding energy, most guests on these sites are paired in equilibrium, so the one with equilibrium vacancies counts from the pair, and equals the migration barrier. Clusters aren't allowed for. A guest that prefers another sort of site has to pay that difference too. A removed host atom goes to a reservoir at either of two limits. Each is where the host meets that pure element (body-centred cubic Mo; N₂ gas) or, if that comes first, where the other element's vacancies cost nothing. Each method has its own limits, which are named as in r²SCAN. These are outer bounds, which ignore antisites, the host's other compounds and any that the guest would form. A relaxation volume is by how much the defect would swell the crystal at a fixed shape (which the bulk modulus also assumes), and directions are on the conventional cell's three axes.", "known_errors": "Against measurements, the main method's activation energies with equilibrium vacancies, taken at a pure element's chemical potential or midway between the two and not at these records' narrower limits, were 51% off on average (2.25 eV, and at worst 101% too high, for Mo in MoSi₂) for 10 cases in TiC, ZrC, NbC, NiAl, MoSi₂, TiSi₂, CoSi₂ and TiN, and 9 were too high. That misses our mark for the values. The other functionals erred alike. The cell's size and the search's limits explain a part. The rest, which wasn't tested, is probably that real samples are off stoichiometry, and diffuse by clusters of defects or along boundaries. So diffusion in a real film may be many decades faster. The barrier wasn't checked apart from the other terms. In tests, a final mesh 1.6 times as dense moved 9 barriers by 0.01 eV on average (0.4% of their size, and 0.03 eV at most), and 21 vacancies' formation energies by 0.03 eV on average (1.4% of their size, and 0.13 eV at most). Cells of twice the size moved 14 barriers by 0.09 eV on average (3.0% of their size, and 0.39 eV at most), and 12 vacancies' formation energies by 0.07 eV on average (2.3% of their size, and 0.29 eV at most). VASP in our DFT code's place moved 7 barriers by 0.01 eV on average (0.3% of their size, and 0.02 eV at most), and 4 vacancies' formation energies by 0.01 eV on average (0.3% of their size, and 0.02 eV at most). The search can miss a lower path or form. Of 53 routes that a test searched again, twice as hard and with other potentials, 4 ended with a saddle or a resting form over 0.1 eV lower, and 2 with one that much higher, by up to 23% of the barrier. Binding energies are less sure in proportion. The denser mesh moved 7 of them by 0.03 eV on average (9% of their size, and 0.06 eV at most), and the larger cells moved 10 by 0.04 eV (10%, and 0.14 eV at most).", "doubts": ["Some of these results are doubtful; see the notes after them."], "host": {"name": "orthorhombic MoN", "structure": "MnP type, a distortion of the NiAs stacking, as a model of the hexagonal δ phase, which is unstable at 0 K in r²SCAN", "space_group": "Pnma (62)", "r²SCAN lattice constants, Å": [5.619, 2.854, 5.016], "r²SCAN bulk modulus, GPa": 355, "supercell": "96 sites, at least 10.24 Å from their images", "formation energy, eV per atom": {"r²SCAN": -0.51, "PBEsol": -0.61, "RPBE": -0.22, "optB86b-vdW": -0.59}, "r²SCAN mean Bader charges, e": {"Mo": 1.48, "N": -1.48}, "r²SCAN chemical potentials, in eV from the pure elements'": {"Mo-rich": {"Mo": 0.0, "N": -1.03}, "N-rich": {"Mo": -1.03, "N": 0.0}}}, "values": {"migration barrier, eV": {"r²SCAN": 2.95, "PBEsol": 3.35, "RPBE": 3.0, "optB86b-vdW": 3.21}, "vacancy's formation energy, eV": {"against pure Mo": {"r²SCAN": 1.04, "PBEsol": 1.07, "RPBE": 0.53, "optB86b-vdW": 1.07}, "Mo-rich": {"r²SCAN": 1.04, "PBEsol": 1.07, "RPBE": 0.53, "optB86b-vdW": 1.07}, "N-rich": {"r²SCAN": 0.01, "PBEsol": 0.0, "RPBE": 0.09, "optB86b-vdW": 0.0}}, "activation energy with equilibrium vacancies, eV": {"Mo-rich": {"r²SCAN": 3.5, "PBEsol": 4.16, "RPBE": 3.12, "optB86b-vdW": 3.98}, "N-rich": {"r²SCAN": 2.95, "PBEsol": 3.35, "RPBE": 3.0, "optB86b-vdW": 3.21}}, "binding energy of the lowest pair, eV": {"r²SCAN": 0.48, "PBEsol": 0.26, "RPBE": 0.41, "optB86b-vdW": 0.3}, "activation energy at a fixed concentration of vacancies, eV": {"r²SCAN": 2.46, "PBEsol": 3.09, "RPBE": 2.59, "optB86b-vdW": 2.91}, "r²SCAN binding energy of a pair 4.01 Å apart, partly with the quicker settings, eV": -0.03, "directions": "That barrier is for travel along [0 1 0] or any equivalent. A vacancy that goes further than 4.8 Å from the guest wasn't tried, and might open more directions at that barrier.", "migration barrier within the (1 0 0) plane or any equivalent (an upper bound), eV": {"r²SCAN": 3.03, "PBEsol": 3.42, "RPBE": 3.06, "optB86b-vdW": 3.25}, "migration barrier in all three dimensions (an upper bound), eV": {"r²SCAN": 3.53, "PBEsol": 3.75, "RPBE": 3.4, "optB86b-vdW": 3.62}}, "rates": {"about": "Each is log₁₀ of a rate in s⁻¹, as ν exp(−E/kT) with that functional's energy. ν is 4.5 THz, the frequency in a sine-shaped well of the limiting hop's r²SCAN height, length and mass. That leaves out the entropy and the number of equivalent hops, which can add two or more decades, and an error of 0.1 eV is 0.75 decades at 400 °C.", "one pair's passages over the highest saddle": {"100 °C": {"r²SCAN": -27.2, "PBEsol": -32.6, "RPBE": -27.9, "optB86b-vdW": -30.7}, "400 °C": {"r²SCAN": -9.4, "PBEsol": -12.4, "RPBE": -9.8, "optB86b-vdW": -11.4}, "800 °C": {"r²SCAN": -1.2, "PBEsol": -3.1, "RPBE": -1.4, "optB86b-vdW": -2.4}}}, "the lowest form, in r²SCAN": {"form": "The guest is on a site of Mo, 0.41 Å from its centre. Empty site: Mo (2.2 Å from the guest).", "guest's nearest atoms' distances, Å": {"N": [2.01, 2.03, 2.19, 2.24, 2.52, 2.6]}, "guest's Bader charge, e": 1.16, "guest's Bader volume, Å³": 9.2, "guest's moment, μB": 0.0, "relaxation volume, Å³": -4.6, "atoms around the guest (x y z from it, Å)": "N -1.55 -1.24 0.35; N 1.57 0.34 1.25; N 1.30 -1.19 -1.29; N -1.43 1.67 0.42; N 1.33 1.71 -1.29; N -1.36 0.27 -2.20; Mo 0.02 1.82 2.03; Mo 0.00 -2.74 -0.36; Mo 2.73 0.26 -0.60; Mo -2.76 0.30 -0.61; Mo 0.00 3.15 -0.32; N 1.46 -2.57 1.18; N -1.32 0.30 2.91; Mo 0.01 -1.20 -3.08"}, "the highest saddle, in r²SCAN": {"on a hop in which": "an atom of Mo moves 2.79 Å", "that atom's nearest atoms' distances, Å": {"N": [1.93, 1.98, 2.13, 2.26], "Mo": [2.41]}, "guest's nearest atoms' distances, Å": {"N": [2.11, 2.2, 2.2, 2.2, 2.21, 2.3]}, "guest's Bader charge, e": 1.15, "guest's Bader volume, Å³": 8.6, "guest's moment, μB": 0.01, "relaxation volume, Å³": -0.9, "atoms around the guest (x y z from it, Å)": "N 1.30 -1.41 -0.87; N -1.33 0.06 -1.74; N 1.46 0.03 1.64; N -1.43 1.45 0.85; N 1.37 1.51 -0.84; N -1.75 -1.30 0.74; Mo 2.75 -0.01 -0.16; Mo -0.29 -2.32 1.47; Mo -2.80 0.15 -0.18; Mo 0.03 1.55 2.43; Mo 0.00 2.95 0.13; Mo 0.01 -1.47 -2.65; Mo 0.02 1.52 -2.64"}, "path": {"about": "Energies here are r²SCAN's with the quicker settings, over form A, which is the lowest with the final ones. These hops can be repeated without end, and each round advances the guest by 1.43 Å along [0 1 0] on average.", "forms": {"A": {"energy, eV": 0.0, "form": "The guest is on a site of Mo, 0.41 Å from its centre. Empty site: Mo (2.2 Å from the guest)."}, "B": {"energy, eV": 0.38, "form": "The guest is on a site of Mo, 0.35 Å from its centre. Empty site: Mo (2.5 Å from the guest)."}}, "hops": [{"from": "A", "to": "B", "in which": "an atom of Mo moves 2.79 Å", "top, eV": 3.11}, {"from": "B", "to": "B", "in which": "the guest moves 2.25 Å", "top, eV": null, "note": "Its top wasn't converged in DFT, but was judged to lie below the highest."}, {"from": "B", "to": "A", "in which": "an atom of Mo moves 2.79 Å", "top, eV": 3.11}, {"from": "A", "to": "A", "in which": "the guest moves 1.83 Å", "top, eV": 0.19}]}, "notes_on_the_results": {"doubts": ["With the quicker settings the perfect supercell distorts by itself, and gains 0.07 eV. Its defects may distort it differently, so their energies are uncertain by about that much.", "The final run for the highest saddle fell 0.19 eV into another electronic or magnetic state, and the atoms weren't relaxed again.", "The final run for another saddle fell 0.07 eV into another electronic or magnetic state, and the atoms weren't relaxed again."]}, "run_times": ["r²SCAN relaxation of the perfect supercell, in our DFT code (96 atoms): 48 s on 16 vCPUs (AMD EPYC).", "r²SCAN single points at the full cutoff, on the fine mesh with a search for lower electronic states, and on the coarse mesh, in our DFT code, 2 runs (95 to 96 atoms): 509 to 607 s each on 16 vCPUs (AMD EPYC).", "single points in PBEsol, RPBE, optB86b-vdW, in our DFT code, 2 runs (95 to 96 atoms): 63 to 98 s each on 8 vCPUs (AMD EPYC).", "relaxations of a reference crystal or molecule in each functional, in our DFT code, 8 runs (1 to 8 atoms): 6 to 66 s each on 8 vCPUs (AMD EPYC).", "a search for forms and paths with the learned potential PET-OMat-S 1.0, which only proposes structures (95 atoms): 1,348 s on 8 vCPUs (AMD EPYC).", "a stretch of the search for the lowest path, which is many r²SCAN relaxations and elastic bands, in our DFT code (95 atoms): 538 s on one H100.", "r²SCAN single points at the full cutoff, on the fine mesh with a search for lower electronic states, and on the coarse mesh, in our DFT code, 8 runs (95 to 96 atoms): 33 to 40 s each on one H100.", "single points in PBEsol, RPBE, optB86b-vdW, in our DFT code, 2 runs (95 to 96 atoms): 11 to 119 s each on one H100.", "a search for single sites' forms with the learned potential PET-OMat-S 1.0, which only proposes structures, 2 runs (95 to 96 atoms): 54 to 493 s each on 4 vCPUs (AMD EPYC).", "r²SCAN relaxations of one site, in our DFT code, 2 runs (95 to 96 atoms): 68 to 82 s each on 8 vCPUs (AMD EPYC, Intel Xeon 6975P-C)."]}